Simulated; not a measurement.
{"formula": "Sb2Te3", "space_group": "R-3m", "property": "a dopant's or impurity's charge states, levels and formation energy", "of": {"defect": "Mg on Sb's site"}, "series": ["Guests on Sb's site in Sb2Te3 (R-3m)", "Mg on Sb's site in different crystals"], "results": {"r²SCAN+rVV10": {"method": {"name": "r²SCAN+rVV10 supercell at one k-point, searched from several starting structures in PBEsol, corrected for its size, and set against HSE06's band edges, with the energies of the states that are stable or nearly so from a larger supercell of 95 atoms at four k-points", "program": "VASP 6.6.1 for the supercells and the alignment of the band edges, and our DFT code for the host's permittivities, gap in HSE06 and competing phases, with our own scripts for the search, the relaxations and the size correction", "known_error": "As it's run here, 23 levels of single acceptors were 0.20 eV from measured ones on average, or 48% of their mean depth, and mostly too deep. It gave no value for 1 more, which may be the harder ones. For impurities of all sorts it missed our pass mark in Ge, since it lacked over a fifth of the levels and it often mistook the change from one guest to another: 29 levels were 24% of the gap off on average, and mostly too high. The tests of the method as it's run here weren't blind: the calculation, and our rules for which values count, were refined after results on those cases had been seen, though nothing was fitted to them. With earlier builds and no larger supercell, a blind test missed our pass mark on 15 acceptors, whose depths were 0.20 eV from measured ones on average (75% of the mean depth), and mostly too large. Formation energies were checked only for 8 interstitial 3d metals in Si, and were 0.43 eV (16%) from measured ones on average, and mostly too low.", "formation_energies": "They are VASP's, all raised by 0.01 eV, which is our DFT code's difference from it on single points at a charge of −1, each with its own elements. That is because VASP's PAW files here are lighter."}, "values": {"host_band_gap_in_HSE06_eV": 0.43, "stable_charges": [0, -1], "transition_levels": [{"charges": "0/-1", "rests_on": "a hydrogen-like model with r²SCAN's band mass", "above_valence_band_eV": 0.0, "below_conduction_band_eV": 0.43, "kind": "shallow acceptor"}], "formation_energy_with_fermi_level_at_valence_band_top_eV": {"0": 0.14, "-1": 0.14}, "formation_energy_with_fermi_level_in_mid_gap_eV": -0.07, "growth_for_these_energies": {"favours_the_defect": "most", "chemical_potentials_from_elements_at_0_K_eV": {"Mg": -1.96, "Sb": -0.19}, "in_equilibrium_with": ["solid MgTe₂ from the Materials Project", "solid MgTe from the Materials Project"]}}, "bader_charges": {"method": "Bader's partition of r²SCAN+rVV10's density in our DFT code, on VASP's structures and spins, in units of e. They are usually much smaller than formal charges.", "by_the_cell's_charge": {"−1": {"guest": 1.61, "atom_that_it_replaces": 0.59, "nearest_neighbours": [{"element": "Te", "count": 6, "mean_charge": -0.65, "in_the_perfect_crystal": -0.42}]}}}, "second_code": {"method": "Our DFT code repeated the stable states in r²SCAN+rVV10 as single points on VASP's structures and spins, with its own PAW files and its own energies of the elements. It then searched each for a lower electronic state, with the spin free and the atoms held. The structures, the band edges, any change in a larger supercell and any hydrogen-like estimate are taken from the first calculation, so those aren't checked.", "formation_energy_from_the_elements_in_mid_gap": {"VASP_eV": -1.85, "dft_eV": -1.84, "difference_as_percent": 0.2}, "search_by_charge": {"−1": "It found no state more than 0.05 eV lower."}}}, "HSE06": {"method": {"name": "HSE06 supercell at one k-point, with the atoms relaxed from where r²SCAN+rVV10 left them after a search in PBEsol, and corrected for its size, with r²SCAN+rVV10's changes of energy in a larger supercell of 95 atoms at four k-points", "program": "Our DFT code, after the semilocal runs in VASP 6.6.1, with our own scripts for the search, the relaxations and the size correction", "known_error": "As it's run here, 22 levels of single acceptors were 0.12 eV from measured ones on average, or 29% of their mean depth. It gave no value for 2 more, which may be the harder ones. For impurities of all sorts it missed our pass mark in Ge, since it lacked over a fifth of the levels and it often mistook the change from one guest to another: 30 levels were 24% of the gap off on average, and mostly too high. The tests of the method as it's run here weren't blind: the calculation, and our rules for which values count, were refined after results on those cases had been seen, though nothing was fitted to them."}, "values": {"host_band_gap_eV": 0.47, "stable_charges": [0, -1], "transition_levels": [{"charges": "0/-1", "rests_on": "a hydrogen-like model with r²SCAN's band mass", "above_valence_band_eV": 0.0, "below_conduction_band_eV": 0.47, "kind": "shallow acceptor"}]}}, "DD-RSH-CAM": {"method": {"name": "DD-RSH-CAM supercell at one k-point, with the atoms relaxed from where r²SCAN+rVV10 left them after a search in PBEsol, and corrected for its size, with r²SCAN+rVV10's changes of energy in a larger supercell of 95 atoms at four k-points", "program": "Our DFT code, after the semilocal runs in VASP 6.6.1, with our own scripts for the search, the relaxations and the size correction", "known_error": "As it's run here, 20 levels of single acceptors were 0.53 eV from measured ones on average, or 122% of their mean depth, and mostly too deep. We count that as a miss. It gave no value for 4 more, which may be the harder ones. For impurities of all sorts it missed our pass mark in Ge, since it lacked over a fifth of the levels and it often mistook the change from one guest to another: 30 levels were 23% of the gap off on average, and mostly too high. The tests of the method as it's run here weren't blind: the calculation, and our rules for which values count, were refined after results on those cases had been seen, though nothing was fitted to them."}, "values": {"host_band_gap_eV": 0.28, "stable_charges": [0, -1], "transition_levels": [{"charges": "0/-1", "rests_on": "a hydrogen-like model with r²SCAN's band mass", "above_valence_band_eV": 0.0, "below_conduction_band_eV": 0.28, "kind": "shallow acceptor"}]}}}, "agreement": "The functionals r²SCAN+rVV10, HSE06 and DD-RSH-CAM agree that this defect can turn negative (an acceptor level), and that it is stable at a charge of 0 and −1. A level counts here however deep it is, and needn't dope the crystal. The one level that can be compared is (0/−1): r²SCAN+rVV10, HSE06 and DD-RSH-CAM make it shallow by the same hydrogen-like model, and differ by under 1% of the gap. These results aren't independent: the hybrids start from r²SCAN+rVV10's structures and spins, or from each other's, and try no other charge, and r²SCAN+rVV10 takes HSE06's band edges.", "formation_energy_from_the_elements_in_mid_gap": {"about": "The guest comes from its element at 0 K, and any atom that it replaces returns to its own, so no compound limits their chemical potentials. The Fermi level is in the middle of HSE06's gap, and each method has its own lowest charge there. The elements have r²SCAN's structures and magnetic orders in each method, but for weak moments and moves worth under 0.05 eV, and any change that r²SCAN found in a larger supercell is added in each. Unless it's noted otherwise, the r²SCAN and rev-vdW-DF2 values are VASP's, shifted by our DFT code's difference from it on single points in r²SCAN. The HSE06 value comes from the same code and supercells as its levels, with no dispersion forces. The rev-vdW-DF2 value comes from single points in VASP on r²SCAN's structures and spins, at each charge within 0.5 eV of the lowest in r²SCAN. HSE06's and rev-vdW-DF2's formation energies haven't been checked against measurements.", "r²SCAN+rVV10": {"program": "VASP, shifted towards our DFT code", "charge": -1, "energy_eV": -1.84}, "HSE06": {"program": "our DFT code", "charge": -1, "energy_eV": -1.91, "by_charge_with_fermi_level_at_valence_band_top_eV": {"−1": -1.67}}, "rev-vdW-DF2": {"program": "VASP, shifted towards our DFT code", "charge": -1, "energy_eV": -1.61}, "agreement": {"on_the_sign": "they agree", "spread_eV": 0.3, "spread_as_percent_of_the_mean_size": 17}}, "explaining_quantities": {"about": "These are for the first supercell, and the charges that came out stable, except those whose energy is only an estimate. Each functional relaxes from the last one's structure, and stops once it's predicted to gain under 8 meV more (16 in r²SCAN, after its first step), so distances may be a few hundredths of an Å off its own minimum, or still the last one's. One k-point can split bonds that should be equal, by as much as 6% for a soft centre in a narrow gap, and so a splitting of that size doesn't show a real distortion. A guest's move off its site may be false too. Orbitals are Kohn–Sham ones at the supercell's one k-point, which misses the band edges, and count from that functional's own valence-band top with no correction for the cell's charge, so they aren't transition levels. The nearest atoms needn't all be bonded.", "host_band_edges_on_r²SCAN+rVV10's_structure_with_the_mean_potentials_aligned": {"r²SCAN+rVV10": {"valence_band_top_eV": 0.0, "conduction_band_bottom_eV": 0.26}, "HSE06": {"valence_band_top_eV": -0.16, "conduction_band_bottom_eV": 0.27}}, "host_static_permittivity_in_r²SCAN_principal_values": [32.1, 232.4, 232.4], "r²SCAN+rVV10": {"moments_and_shares": "within VASP's atomic spheres", "nearest_atoms_of_the_replaced_atom_Å": {"Te": [2.98, 3.01, 3.02, 3.16, 3.17, 3.17]}, "by_charge": {"-1": {"nearest_atoms_Å": {"Te": [2.93, 2.93, 2.94, 3.04, 3.05, 3.06]}, "guest_off_its_site_Å": 0.07, "largest_move_of_a_host_atom_Å": 0.14, "the_cell's_moment_μB": 0, "highest_filled_orbital": {"eV": -0.3, "percent_on_the_guest": 0}, "lowest_empty_orbital": {"eV": 0.41, "percent_on_the_guest": 0}}}}, "HSE06": {"moments_and_shares": "Hirshfeld's and Voronoi's, in our DFT code", "nearest_atoms_of_the_replaced_atom_Å": {"Te": [2.97, 3.0, 3.0, 3.15, 3.16, 3.16]}, "by_charge": {"-1": {"nearest_atoms_Å": {"Te": [2.94, 2.94, 2.95, 3.04, 3.05, 3.06]}, "guest_off_its_site_Å": 0.09, "largest_move_of_a_host_atom_Å": 0.14, "the_cell's_moment_μB": 0, "highest_filled_orbital": {"eV": -0.3, "percent_on_the_guest": 1}, "lowest_empty_orbital": {"eV": 0.66, "percent_on_the_guest": 1}}}}, "DD-RSH-CAM": {"moments_and_shares": "Hirshfeld's and Voronoi's, in our DFT code", "nearest_atoms_of_the_replaced_atom_Å": {"Te": [2.98, 3.01, 3.01, 3.16, 3.17, 3.17]}, "by_charge": {"-1": {"nearest_atoms_Å": {"Te": [2.93, 2.94, 2.95, 3.05, 3.05, 3.06]}, "guest_off_its_site_Å": 0.09, "largest_move_of_a_host_atom_Å": 0.14, "the_cell's_moment_μB": 0, "highest_filled_orbital": {"eV": -0.32, "percent_on_the_guest": 1}, "lowest_empty_orbital": {"eV": 0.48, "percent_on_the_guest": 1}}}}}, "structure": {"host": {"relaxed_in": "r²SCAN+rVV10", "relaxed_by": "our DFT code", "cell": {"a": 4.286, "c": 30.922}, "sites": [["Sb", "6c", 0, 0, 0.3973], ["Te", "3a", 0, 0, 0], ["Te", "6c", 0, 0, 0.2145]], "starting_structure": "a measured one from the Crystallography Open Database"}, "defect_in_r²SCAN+rVV10": {"supercell_vectors_Å": [[10.716, -3.712, 0.0], [-4.286, 2.475, -10.307], [0.0, 14.849, 0.0]], "the_16_nearest_atoms_from_the_guest_by_charge_Å": {"-1": [["Te", 2.08, -1.18, 1.69], ["Te", -0.02, 2.41, 1.67], ["Te", -2.1, -1.2, 1.68], ["Te", -2.08, 1.22, -1.86], ["Te", 0.02, -2.39, -1.89], ["Te", 2.1, 1.23, -1.86], ["Sb", -2.12, -3.66, 0.08], ["Sb", -4.23, -0.01, 0.08], ["Sb", 4.26, -0.01, 0.13], ["Sb", 2.12, 3.7, 0.09], ["Sb", 2.16, -3.68, 0.08], ["Sb", -2.11, 3.7, 0.1], ["Sb", 2.16, -1.21, -3.88], ["Sb", 0.02, 2.49, -3.87], ["Sb", -2.12, -1.22, -3.9], ["Te", -0.01, -4.91, 1.78]]}}}, "notes": {"on all the methods": ["Charges from +1 to −1 were calculated, in a supercell of 50 atoms whose images lie 11.3 Å apart. There, at one mean-value k-point, away from Γ, VASP relaxed 19 defect structures with PBEsol, and then, with r²SCAN+rVV10, the best at each charge that the defect held. A relaxation stops, often at its first step in the second functional, once it is predicted to gain under 4 meV more in the first or 8 meV in the second (16 after its first step), and that gain is counted. One that runs out of steps may have up to 50 meV left. The size correction (after Kumagai and Oba) uses a static permittivity of 32 to over 200 by axis. Across a direct gap of only 0.29 eV that permittivity may be too large, and so the correction too small. It may also be unconverged. Of the structures in PBEsol, 4 began from random distortions, at a charge of −1. Where PBEsol left other forms near the best there, the lowest few were relaxed in r²SCAN+rVV10 too. That stage found no clearly lower state that is counted.", "Only the nearest neighbours are listed, so longer bonds may be left out.", "Every value leaves out spin–orbit coupling, which in r²SCAN+rVV10 narrows the host's gap by 0.16 eV (59%).", "The host was relaxed with its symmetry kept. On a coarser k-mesh that both codes took, VASP's gap with the supercell's PAW files differs from our DFT code's in HSE06 by −0.080 eV (−18.4%), and in DD-RSH-CAM by −0.078 eV (−27.9%). The conduction-band bottom is set by our DFT code's gap, so depths below it from VASP's cells would change by as much against VASP's own.", "DD-RSH-CAM's share of exact exchange comes from the electronic permittivity in r²SCAN, and wasn't made self-consistent. Fitted to the screening in the random-phase approximation on r²SCAN's bands, its inverse range is 1.18 Å⁻¹.", "Spin–orbit coupling closes the host's gap in r²SCAN, or nearly does, and may invert its bands, so that gap's change may understate how far the edges move.", "The search can still miss a lower structure. In 91 settled defects of a random sample, twelve further random starting structures at each charge that they held lowered the least energy at some Fermi level by over 0.1 eV in 11, in r²SCAN's first supercell. The median of those falls was 0.4 eV (17% of the gap), and the largest 1.9 eV. Counting unstable charges too, 27 of 424 states fell by over 0.1 eV. This record's values include no such further random structures.", "To scale any error here, 0.1 eV is 23% of this crystal's gap in HSE06. The tests and other runs of ours that the methods' notes cite mostly used earlier builds of the programs."], "on r²SCAN+rVV10": ["Aligned by the mean electrostatic potential, HSE06's valence-band top lies 0.16 eV below r²SCAN+rVV10's, and its conduction-band bottom 0.02 eV above r²SCAN+rVV10's, whose gap is 0.26 eV with the supercell's settings. Unless it is said below, a deep level stays put while those edges move, so its depth changes by that edge's shift.", "With r²SCAN+rVV10, VASP also relaxed the states that are stable or nearly so in a larger supercell, of 95 atoms whose images lie 14.9 Å apart, and corrected them likewise. That changed their energies by +0.02 eV at −1. In that cell they and the perfect crystal were last relaxed with four k-points in place of one, which by itself changed their energies by up to 0.09 eV. The results include those changes, while the structures are the first cell's. Any other charge takes the change of the nearest one that was repeated. Counting from the valence-band top, the first cell alone gave (0/−1) shallow, under 0.01 eV from the valence-band top by a hydrogen-like model.", "The level (0/−1) is shallow: no deeper state of its hole was found by a search that began in PBEsol, and a hydrogen-like model with a calculated band mass of 0.13 free-electron masses binds it by under 0.01 eV.", "At a charge of −1, it has 6 Te at 2.93 to 3.06 Å, where Sb had 6 Te at 3.00 to 3.17 Å.", "With the Fermi level less than 0.29 eV below the conduction-band bottom its energy is below zero, so it would form until it had pushed the Fermi level back.", "The chemical potentials rest on energies at 0 K in r²SCAN+rVV10, by our DFT code, of the elements, the host and any competing phases, each relaxed within its symmetry and searched for lower magnetic states in small cells. Those phases were picked from lists of known and predicted crystals by earlier calculations and learned potentials' estimates, so one may have been missed. Unmeasured cells that seem to be only the host with a little of the guest weren't counted."], "on HSE06": ["Our DFT code then relaxed the perfect cell and two of the defect's structures in HSE06, on the same lattice but without dispersion forces. The perfect cell's atoms moved by up to 0.03 Å, which gained 0.04 eV, and the defect's structures were given the same moves beforehand. The valence-band top and the gap of 0.47 eV are HSE06's by our DFT code for the crystal's own cell, whose atoms were relaxed likewise, but on a k-mesh and with its symmetry kept. That widened the gap by 0.04 eV.", "At each structure's end our DFT code searched for a lower electronic state, with the net spin free. The atoms were held in that search, so it can miss a state that is lower only once they have moved. For the states that count it found none more than 0.03 eV lower.", "With r²SCAN+rVV10, VASP also relaxed the states that are stable or nearly so in a larger supercell, of 95 atoms whose images lie 14.9 Å apart, and corrected them likewise. That changed their energies by +0.02 eV at −1. In that cell they and the perfect crystal were last relaxed with four k-points in place of one, which by itself changed their energies by up to 0.09 eV. HSE06 wasn't run in that cell, and its energies at those charges are given the same changes. Any other charge takes the change of the nearest one that was repeated.", "As the Fermi level rises through the gap, the defect's charge goes from 0 to −1. (0/−1) is shallow: no deeper state of its hole was found, and a hydrogen-like model with a calculated band mass of 0.13 free-electron masses binds it by under 0.01 eV. No positive state was found to be stable in the gap.", "Counting from the valence-band top, the study from r²SCAN+rVV10's energies, in HSE06's gap of 0.43 eV on r²SCAN's structure, has (0/−1) shallow, under 0.01 eV from the valence-band top by a hydrogen-like model.", "At a charge of −1, it has 6 Te at 2.94 to 3.06 Å, where Sb had 6 Te at 2.99 to 3.16 Å.", "In HSE06 some of the charge is in a band at a charge of 0, so that state is left out.", "The defect's own relaxation in HSE06 gained 0.01 eV at −1.", "These further numbers aren't settled. A state at a charge of 0 isn't counted, since some of the charge is in a band. If it is counted, then by HSE06's own states, at 0 and −1, (0/−1) lies 0.19 eV inside the valence band. The energy of so spread a hole depends on the cell. At its one k-point, the perfect crystal's highest filled level lies 0.29 eV below the valence-band top, and the hole gains up to 0.08 eV by exchange with itself.", "A shallow level's depth isn't the hybrid's own, since the model takes the mass and permittivity that the study in r²SCAN used."], "on DD-RSH-CAM": ["Our DFT code then relaxed the perfect cell and two of the defect's structures in DD-RSH-CAM, on the same lattice but without dispersion forces. The perfect cell's atoms moved by up to 0.01 Å, which gained 0.00 eV, and the defect's structures were given the same moves beforehand. The valence-band top and the gap of 0.28 eV are DD-RSH-CAM's by our DFT code for the crystal's own cell, whose atoms were relaxed likewise, but on a k-mesh and with its symmetry kept. That hardly changed the gap. DD-RSH-CAM's share of exact exchange falls from 100% at short range to 3% at long range, which is the inverse of the crystal's electronic permittivity, and is half way between at 0.4 Å.", "At each structure's end our DFT code searched for a lower electronic state, with the net spin free. The atoms were held in that search, so it can miss a state that is lower only once they have moved. For the states that count it found none more than 0.03 eV lower.", "With r²SCAN+rVV10, VASP also relaxed the states that are stable or nearly so in a larger supercell, of 95 atoms whose images lie 14.9 Å apart, and corrected them likewise. That changed their energies by +0.02 eV at −1. In that cell they and the perfect crystal were last relaxed with four k-points in place of one, which by itself changed their energies by up to 0.09 eV. DD-RSH-CAM wasn't run in that cell, and its energies at those charges are given the same changes. Any other charge takes the change of the nearest one that was repeated.", "As the Fermi level rises through the gap, the defect's charge goes from 0 to −1. (0/−1) is shallow: no deeper state of its hole was found, and a hydrogen-like model with a calculated band mass of 0.13 free-electron masses binds it by under 0.01 eV. No positive state was found to be stable in the gap.", "Counting from the valence-band top, the study from r²SCAN+rVV10's energies, in HSE06's gap of 0.4 eV, has (0/−1) shallow, under 0.01 eV from the valence-band top by a hydrogen-like model.", "At a charge of −1, it has 6 Te at 2.93 to 3.06 Å, where Sb had 6 Te at 2.99 to 3.17 Å.", "In DD-RSH-CAM some of the charge is in a band at a charge of 0, so that state is left out.", "The defect's own relaxation in DD-RSH-CAM gained 0.01 eV at −1.", "These further numbers aren't settled. A state at a charge of 0 isn't counted, since some of the charge is in a band. If it is counted, then by DD-RSH-CAM's own states, at 0 and −1, (0/−1) lies 0.24 eV inside the valence band. The energy of so spread a hole depends on the cell. At its one k-point, the perfect crystal's highest filled level lies 0.30 eV below the valence-band top, and the hole gains up to 0.05 eV by exchange with itself.", "A shallow level's depth isn't the hybrid's own, since the model takes the mass and permittivity that the study in r²SCAN used."]}, "run_times": ["HSE06 single point, with a search for lower states, in our DFT code (50 atoms): 730 s on 8 vCPUs (Intel Xeon).", "HSE06 relaxation, with a search for lower states, in our DFT code, 3 runs (50 atoms): 315 to 709 s each on 8 vCPUs (AMD EPYC, Intel Xeon).", "HSE06 band edges of the host in our DFT code (5 atoms): 8 s on 16 vCPUs (AMD EPYC).", "HSE06 relaxation of the host's own cell in our DFT code (5 atoms): 22 s on 8 vCPUs (Intel Xeon).", "HSE06 band edges of the host in our DFT code (5 atoms): 18 s on 8 vCPUs (Intel Xeon).", "DD-RSH-CAM single point, with a search for lower states, in our DFT code (50 atoms): 421 s on 8 vCPUs (AMD EPYC).", "DD-RSH-CAM relaxation, with a search for lower states, in our DFT code, 3 runs (50 atoms): 534 to 608 s each on 8 vCPUs (Intel Xeon).", "DD-RSH-CAM band edges of the host in our DFT code (5 atoms): 7 s on 16 vCPUs (AMD EPYC).", "DD-RSH-CAM relaxation of the host's own cell in our DFT code (5 atoms): 43 s on 8 vCPUs (Intel Xeon).", "DD-RSH-CAM band edges of the host in our DFT code (5 atoms): 16 s on 8 vCPUs (AMD EPYC).", "HSE06 single point of a reference in our DFT code, 2 runs (2 atoms): 17 to 18 s each on 8 vCPUs (AMD EPYC).", "r²SCAN+rVV10 single point, with a search for lower states, in our DFT code, 2 runs (50 atoms): 60 to 127 s each on 8 vCPUs (Intel Xeon).", "r²SCAN+rVV10 single point of a reference in our DFT code, 2 runs (2 atoms): 5 to 11 s each on 8 vCPUs (AMD EPYC, Intel Xeon)."]}